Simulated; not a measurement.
{"formula": "Sc6CrSb2", "space_group": "P-62m", "property": "Bader charges", "method": {"name": "r²SCAN, with Bader's analysis of the density", "program": "our DFT code", "known_error": "In our tests on over 100 crystals, our DFT code's and VASP's mean charges of an element differed by 0.01 e in the median, and by about 0.3 e at most, in perchlorates, where our DFT code's match a calculation with all the electrons."}, "notes": ["Sites are numbered by element in the order of the structure's list, and are given only where an element's atoms differ by 0.05 e or more.", "A Bader charge is not an oxidation state: in a salt it's usually smaller, and in an alloy it also counts how the atoms share the space.", "Our own script averages the atoms' charges, and gives any maximum of the density on a bond between two like atoms of a non-metal or metalloid to those atoms.", "Electrons between the atoms, as in an electride, count as an atom's unless the density has a maximum there.", "The values leave out spin–orbit coupling.", "The remaining notes are on the crystal's structure and ground state.", "r²SCAN puts the magnetic metals Cr, Fe and Co too low in energy beside many of their compounds, so one that has been made can seem unstable, most of all where that element is among its competing phases.", "r²SCAN can give a metal moments that are too large, or that the real one lacks, and can choose the wrong order."], "structure": {"cell": {"a": 7.618, "c": 4.114}, "sites": [["Sc", "3f", 0.402, 0, 0], ["Sc", "3g", 0.762, 0, 0.5], ["Cr", "1a", 0, 0, 0], ["Sb", "2d", "1/3", "2/3", 0.5]], "relaxed_in": "r²SCAN", "starting_structure": "a calculated one from the Alexandria database"}, "values": {"mean_charges_e": {"Sc": 1.24, "Cr": -3.11, "Sb": -2.16}, "charges_of_unlike_sites_e": {"Sc1": 1.31, "Sc2": 1.17}, "mean_basin_volumes_Å3": {"Sc": 14.5, "Cr": 38.9, "Sb": 40.2}}, "ground_state": {"method": "r²SCAN", "program": "our DFT code", "energy_above_hull_meV_per_atom": 7, "magnetic_order": "ferrimagnetic"}, "run_times": {"this_property": ["Our DFT code, r²SCAN single point with Bader charges (9 atoms, 588 k-points, spin-polarised): 3.0 min on 4 vCPUs (Intel Xeon)."]}}